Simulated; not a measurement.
{"formula": "ScNiAl4", "space_group": "Pmma", "property": "optical response and colour of a metal", "method": {"name": "r²SCAN", "program": "dft", "known_error": "In our tests on 21 metals, its reflectance near 633 nm missed the measured one by 4 percentage points in the median, but by 19 to 28 in copper, TiN and AuAl₂, and in an earlier test by 38 in VN."}, "notes": ["The spectrum is that of independent particles, without local fields or spin–orbit coupling. The free electrons' damping isn't calculated, but taken as 0.1 eV. The transitions between bands are smeared by 0.1 eV, and their lifetimes, which would smooth peaks and dips, are left out.", "A reflectance is a flat surface's at normal incidence, and the colour is that of its mirror reflection in daylight. They and ε are means over polarisations. The film is free-standing and has that mean ε, and the sunlight is AM1.5G. The sphere is far smaller than the wavelength, and a value for a range is a mean over photon energy.", "The lowest plasmon is taken as the first energy at which ε₁ rises through zero with an ε₂ under 2, or under 5 if that zero is sharp. The strongest peak of energy loss can lie far higher. Over 8 eV ε₁ often grazes zero, so the plasmon can be many eV wide, and another zero could have counted. Its energy hasn't been tested against measurement."], "caution": "The crystal's structure or ground state is in some doubt; see the notes after the results.", "structure": {"cell": {"a": 7.597, "b": 3.862, "c": 6.557}, "sites": [["Sc", "2e", 0.25, 0, 0.3776], ["Ni", "2e", 0.25, 0, 0.8034], ["Al", "2a", 0, 0, 0], ["Al", "2f", 0.25, 0.5, 0.0513], ["Al", "4j", 0.068, 0.5, 0.6857]], "relaxed_in": "r²SCAN", "starting_structure": "a calculated one from the Alexandria database"}, "values": {"unscreened_plasma_energy_of_free_electrons_eV": 3.32, "least_unscreened_plasma_energy_over_polarisations_eV": 2.98, "polarisation_of_plasmon_and_onset": "along a", "lowest_plasmon_eV": 15.72, "interband_onset_eV": null, "reflectance_percent": {"450 nm": 60, "550 nm": 62, "633 nm": 63, "650 nm": 63}, "permittivity_at_633_nm": {"ε1": -4.2, "ε2": 31}, "interband_ε2": {"0.5 eV": 45, "0.75 eV": 28, "1 eV": 35, "1.25 eV": 43, "1.5 eV": 44, "2 eV": 30, "3 eV": 18, "5 eV": 7.7}, "plasmonic_quality_−ε1/ε2_at_633_nm": 0.13, "colour_CIELAB": {"L*": 83, "a*": 0, "b*": 2, "C*": 2}, "sunlight_absorbed_by_an_opaque_piece_percent": 38, "daylight_through_a_10_nm_film_percent": 15, "width_of_hyperbolic_range_eV": 0.0, "absorption_of_a_small_sphere_in_water_um2_per_um3": {"400 to 700 nm": 11, "700 to 1350 nm": 3.1}, "mean_interband_ε2_from_800_to_2500_nm": 37}, "ground_state": {"method": "r²SCAN", "program": "dft", "energy_above_hull_meV_per_atom": 93, "magnetic_order": "none"}, "notes_on_the_results": {"notes": ["The free electrons' plasma energy is 3.32 eV (3.5 along a, 3.4 along b and 3.0 along c). The plasmon is given for light polarised along a, where the crystal conducts best. That polarisation's ε₁ first rises through zero at 0.76 eV, but with an ε₂ of 33 that is too damped to count as a plasmon. The lowest zero that is sharp, or has little loss, is the plasmon at 15.72 eV.", "Up to 8 eV, the mean ε₂ of the transitions between bands has a local peak of 44 at 1.4 eV. For light polarised along a, the ε₂ of the transitions between bands is already over 1 at 0.3 eV, the lowest energy that is looked at, so no onset is given. A clear window, in which it stays under 1 just above the plasmon, is looked for only where the plasmon lies under 5 eV.", "At 633 nm, by axis, ε is −8.5 + 36i along a, 2.0 + 27i along b and −5.9 + 31i along c. Depending on the polarisation, it reflects 67% along a, 57% along b and 64% along c, a contrast of 10 points.", "The absorption of a small sphere of it in water has no strong, clear peak between 0.5 and 5 eV, but rises to 60 μm² per μm³ by 5 eV. The sphere's plasmon needs ε₁ near −3.5 and a small ε₂.", "From 1.60 eV to 2.24 eV, ε₁ is negative for one polarisation and positive for another, and that is the widest of several such stretches. But to count as hyperbolic it has to be larger in size than ε₂ in both, and no such range is 0.05 eV wide. Within that stretch it comes nearest at 1.72 eV, where ε is −4.4 + 43i along a, 3.8 + 34i along b and −4.5 + 40i along c.", "The remaining notes are on the crystal's structure and ground state.", "Another structure of this formula, one built by analogy with a form of LuNiAl₄, in space group Cmcm, lies 61 meV per atom below the crystal."]}, "run_times": {"this_property": ["r²SCAN single point with independent-particle optics (12 atoms, 320 k-points, 160-point k-mesh for the optics, 121 bands, k·p interpolation between the k-points): 2.3 min on 4 vCPUs (Intel Xeon)."]}}